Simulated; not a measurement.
{"conductor": "Ir (fcc)", "boundary": "Σ5 (210)[001] symmetric tilt boundary", "disorientation_deg": 36.9, "guest": "S", "series": ["The resistance that guests add to the Σ5 (210)[001] symmetric tilt boundary of Ir (fcc)", "The resistance that S adds to conductors' grain boundaries"], "method": "Landauer transmission at zero bias between two semi-infinite perfect crystals, from plane-wave PAW DFT in our DFT code, in r²SCAN, PBEsol, LAK (the meta-GGA of Lebeda, Aschebrock and Kümmel) and PBEsol+SOC (with spin–orbit coupling), all on one structure. The junction's potential comes from a slab of 55 atoms, with about 15 Å or more of each crystal, k-points that span 38 Å or more, a Gaussian smearing of 0.1 eV and no search for lower electronic states. Each crystal's potential comes from a bulk run of its own. The plane waves fade out smoothly around 570 eV in r²SCAN, 330 eV in PBEsol, 570 eV in LAK and 330 eV in PBEsol+SOC. The conductance per area, G, is averaged over the electrons' energies at 300 K, with the atoms at rest, and is summed over 1,023 inequivalent k-points in r²SCAN, which the program refined. With G₁ and G₂ the perfect crystals' ballistic conductances, the specific resistance is 1/G − (1/G₁ + 1/G₂)/2, a formula that takes the arriving electrons' directions to be randomised. 1 fΩ m² is 10⁻¹⁵ Ω m². Those sizes and methods are of the cell with 6.05 guests per nm². The clean boundary has the same cutoffs, in its own repeat.", "structure_found_by": "The clean boundary is flat, ordered and at 0 K. 5,099 trials on interatomic potentials, ranked by the learned potential PET-MAD, proposed its forms. r²SCAN relaxed the best in a periodic bicrystal, whose boundaries are about 13 Å apart, and this is the lowest that ended soundly, or the simplest that ties with it. It was then set between two perfect crystals at r²SCAN's lattice, which were held at the offset of that bicrystal's grains, and r²SCAN relaxed the 18 Å between them again, in a slab with about 7 Å or more of each. At 1.21 guests per nm², a learned potential proposed the guest's sites, r²SCAN relaxed 7 of them, and the lowest sound one was taken. Each denser cell starts from that site in a smaller repeat, with no new search, so it needn't be the lowest form at its coverage, and whether it would form wasn't calculated. Every cell was relaxed as a bicrystal with guests at one of its two boundaries, whose grains could part and slide, and then between perfect crystals as the clean one was. The guests are an ordered array, and not a random one. The dilute guest had no moment over 0.1 μB, so no cell has spin.", "tests": "On 15 ordered grain boundaries in 11 conductors, 25 Å of each crystal in the slab changed the resistance by at most 0.5%. Relaxing a region about 10 Å thicker around each of those boundaries changed its resistance by at most 2%. As a second code, SIESTA with TBtrans repeated 200 of our smaller ordered boundaries in PBEsol, on the same structures and by the same formula. Of those, 95 had a guest, and 183 were drawn at random. It gave no result on 2 more. Our DFT code's whole resistance differed from SIESTA's by a median 1.3%, and by at most 20%. In seven null tests, in which the guest was the host's own atom in a shaken supercell, the resistance came within 1.5% of the clean boundary's, and our margin for a real change is twice that. Without the refined run, what the guests add in the main method moved by a median 0.2% of the clean boundary's resistance, and by at most 3%, in 51 cells of 19 cases. A null test at copper's coherent twin was then 3.6% off, so without that run the margin is 7% at a boundary that reflects under a tenth.", "lab_check": "We found no usable measurement of what a known amount of an impurity adds to a boundary's resistance. On elemental metals' clean boundaries this method missed its lab check, as in earlier studies, since real polycrystals resisted up to several times as much.", "the_dilute_site": {"about": "In r²SCAN, PBEsol and RPBE, on r²SCAN's structures, scaled to each method's lattice, at a fixed length and at 0 K. A negative energy favours the boundary over the guest's lowest site in the bulk. In 20 tests, twice the area moved such an energy by about 0.04 eV on average (3 to 6% of the mean size), and by 0.2 eV at most. The lab check above isn't of these energies.", "sort": "in place of Ir", "distance_from_the_boundary's_plane_A": 0.88, "segregation_energy_eV": {"r²SCAN": -2.0, "PBEsol": -1.91, "RPBE": -1.79}}, "by_coverage": [{"guests_per_nm2": 1.21, "guests'_spacing_along_their_rows_and_between_those_A": [8.6, 9.6], "doubts": ["Some of these results are doubtful; see the notes after them."], "results": {"r²SCAN": {"specific_resistance_fOhm_m2": 0.555, "conductance_per_fOhm_m2": 0.9594, "perfect_crystal's_ballistic_conductance_per_fOhm_m2": 2.05, "percent_of_channels_reflected": 53.2, "program's_estimate_of_the_k_sum's_error_in_the_conductance_percent": 0.8}, "PBEsol": {"specific_resistance_fOhm_m2": 0.54, "conductance_per_fOhm_m2": 0.9765, "perfect_crystal's_ballistic_conductance_per_fOhm_m2": 2.07, "percent_of_channels_reflected": 52.7, "program's_estimate_of_the_k_sum's_error_in_the_conductance_percent": 0.8}, "LAK": {"specific_resistance_fOhm_m2": 0.589, "conductance_per_fOhm_m2": 0.9223, "perfect_crystal's_ballistic_conductance_per_fOhm_m2": 2.02, "percent_of_channels_reflected": 54.3, "program's_estimate_of_the_k_sum's_error_in_the_conductance_percent": 0.9}, "PBEsol+SOC": {"specific_resistance_fOhm_m2": 0.584, "conductance_per_fOhm_m2": 0.9128, "perfect_crystal's_ballistic_conductance_per_fOhm_m2": 1.96, "percent_of_channels_reflected": 53.3, "program's_estimate_of_the_k_sum's_error_in_the_conductance_percent": 0.9}}, "clean_boundary's_specific_resistance_fOhm_m2": {"r²SCAN": 0.456, "PBEsol": 0.448, "LAK": 0.485, "PBEsol+SOC": 0.496}, "added_resistance_fOhm_m2": {"r²SCAN": 0.099, "PBEsol": 0.092, "LAK": 0.104, "PBEsol+SOC": 0.088}, "added_as_percent_of_the_clean": {"r²SCAN": 22, "PBEsol": 21, "LAK": 22, "PBEsol+SOC": 18}, "agreement": "All 4 methods with a value have it raise the resistance, by 18% to 22%.", "in_r²SCAN": {"guest's_neighbours_within_1.25_times_its_shortest_bonds_A": {"Ir": [2.21, 2.22, 2.32, 2.32]}, "widening_over_the_clean_boundary_A": -0.02, "grains'_slide_from_the_start_A": 0.04, "largest_change_in_a_distance_under_3.5_A_from_the_start_A": 0.02, "guest's_Bader_charge_e": -0.23}, "notes_on_the_results": {"doubts": ["In r²SCAN and PBEsol and LAK and PBEsol+SOC this cell or the clean one lacks the second, refined self-consistent run, so their difference is less sure."]}}, {"guests_per_nm2": 3.03, "guests'_spacing_along_their_rows_and_between_those_A": [4.7, 7.0], "doubts": ["Some of these results are doubtful; see the notes after them."], "results": {"r²SCAN": {"specific_resistance_fOhm_m2": 0.803, "conductance_per_fOhm_m2": 0.7743, "perfect_crystal's_ballistic_conductance_per_fOhm_m2": 2.05, "percent_of_channels_reflected": 62.2, "program's_estimate_of_the_k_sum's_error_in_the_conductance_percent": 0.9}, "PBEsol": {"specific_resistance_fOhm_m2": 0.772, "conductance_per_fOhm_m2": 0.7955, "perfect_crystal's_ballistic_conductance_per_fOhm_m2": 2.06, "percent_of_channels_reflected": 61.4, "program's_estimate_of_the_k_sum's_error_in_the_conductance_percent": 0.9}, "LAK": {"specific_resistance_fOhm_m2": 0.854, "conductance_per_fOhm_m2": 0.7411, "perfect_crystal's_ballistic_conductance_per_fOhm_m2": 2.02, "percent_of_channels_reflected": 63.3, "program's_estimate_of_the_k_sum's_error_in_the_conductance_percent": 0.9}, "PBEsol+SOC": {"specific_resistance_fOhm_m2": 0.809, "conductance_per_fOhm_m2": 0.7576, "perfect_crystal's_ballistic_conductance_per_fOhm_m2": 1.96, "percent_of_channels_reflected": 61.3, "program's_estimate_of_the_k_sum's_error_in_the_conductance_percent": 0.9}}, "clean_boundary's_specific_resistance_fOhm_m2": {"r²SCAN": 0.456, "PBEsol": 0.448, "LAK": 0.485, "PBEsol+SOC": 0.496}, "added_resistance_fOhm_m2": {"r²SCAN": 0.348, "PBEsol": 0.324, "LAK": 0.369, "PBEsol+SOC": 0.313}, "added_as_percent_of_the_clean": {"r²SCAN": 76, "PBEsol": 72, "LAK": 76, "PBEsol+SOC": 63}, "agreement": "All 4 methods with a value have it raise the resistance, by 63% to 76%.", "in_r²SCAN": {"guest's_neighbours_within_1.25_times_its_shortest_bonds_A": {"Ir": [2.22, 2.23, 2.27, 2.29]}, "widening_over_the_clean_boundary_A": 0.01, "grains'_slide_from_the_start_A": 0.36, "largest_change_in_a_distance_under_3.5_A_from_the_start_A": 0.55, "guest's_Bader_charge_e": -0.25}, "notes_on_the_results": {"doubts": ["From its start at the searched site the grains slid by 0.4 Å, and neighbours' distances changed by up to 0.6 Å. So the boundary has changed its form, and the added resistance includes that.", "In r²SCAN and PBEsol and LAK and PBEsol+SOC this cell or the clean one lacks the second, refined self-consistent run, so their difference is less sure."]}}, {"guests_per_nm2": 6.05, "guests'_spacing_along_their_rows_and_between_those_A": [3.8, 4.3], "doubts": ["Some of these results are doubtful; see the notes after them."], "results": {"r²SCAN": {"specific_resistance_fOhm_m2": 0.912, "conductance_per_fOhm_m2": 0.7146, "perfect_crystal's_ballistic_conductance_per_fOhm_m2": 2.05, "percent_of_channels_reflected": 65.1, "program's_estimate_of_the_k_sum's_error_in_the_conductance_percent": 0.8}, "PBEsol": {"specific_resistance_fOhm_m2": 0.866, "conductance_per_fOhm_m2": 0.7406, "perfect_crystal's_ballistic_conductance_per_fOhm_m2": 2.07, "percent_of_channels_reflected": 64.2, "program's_estimate_of_the_k_sum's_error_in_the_conductance_percent": 0.8}, "LAK": {"specific_resistance_fOhm_m2": 0.964, "conductance_per_fOhm_m2": 0.6853, "perfect_crystal's_ballistic_conductance_per_fOhm_m2": 2.02, "percent_of_channels_reflected": 66.1, "program's_estimate_of_the_k_sum's_error_in_the_conductance_percent": 0.7}, "PBEsol+SOC": {"specific_resistance_fOhm_m2": 0.88, "conductance_per_fOhm_m2": 0.7192, "perfect_crystal's_ballistic_conductance_per_fOhm_m2": 1.96, "percent_of_channels_reflected": 63.3, "program's_estimate_of_the_k_sum's_error_in_the_conductance_percent": 0.9}}, "clean_boundary's_specific_resistance_fOhm_m2": {"r²SCAN": 0.456, "PBEsol": 0.448, "LAK": 0.485, "PBEsol+SOC": 0.496}, "added_resistance_fOhm_m2": {"r²SCAN": 0.456, "PBEsol": 0.418, "LAK": 0.48, "PBEsol+SOC": 0.383}, "added_as_percent_of_the_clean": {"r²SCAN": 100, "PBEsol": 93, "LAK": 99, "PBEsol+SOC": 77}, "agreement": "All 4 methods with a value have it raise the resistance, by 77% to 100%.", "in_r²SCAN": {"guest's_neighbours_within_1.25_times_its_shortest_bonds_A": {"Ir": [2.25, 2.27, 2.32, 2.32, 2.48]}, "widening_over_the_clean_boundary_A": -0.16, "grains'_slide_from_the_start_A": 0.06, "largest_change_in_a_distance_under_3.5_A_from_the_start_A": 0.38, "guest's_Bader_charge_e": -0.26}, "notes_on_the_results": {"doubts": ["In r²SCAN and PBEsol and LAK and PBEsol+SOC this cell or the clean one lacks the second, refined self-consistent run, so their difference is less sure.", "In the transmission's longer slab r²SCAN leaves a force of 0.11 eV/Å on a relaxed atom."]}}], "the_boundary": {"about": "In r²SCAN, for the clean boundary in the periodic bicrystal. A bond joins atoms within 3.28 Å. An atom is disturbed if its neighbours lie, as a root mean square, over a tenth of the shortest bond from their places in either grain.", "lattice_constants_A": [3.845, 3.845, 3.845], "energy_J_m2": 1.634, "excess_volume_A3_per_A2": 0.4, "repeat's_area_A2": 16.5, "the_boundary's_plane_is": "a mirror", "disturbed_atoms_per_nm2": 30.3, "net_bonds_missing_per_nm2": 18.2, "shortest_distances_A": {"bicrystal": {"Ir–Ir": 2.41}, "bulk": {"Ir–Ir": 2.72}}}, "structure_at_6.05_guests_per_nm2": {"guest's_place_among_the_atoms_between_counted_from_0": 9, "repeat_in_the_plane_A": [[3.845, 0.0, 0.0], [1.9225, 4.2988, 0.0]], "lower_crystal": {"fills_the_heights_below_A": 4.052, "vectors_A": [[-3.845, 0.0, 0.0], [-1.9225, -4.2988, 0.0], [-1.9225, -1.7195, 0.8598]], "atoms_A": [["Ir", 3.843, 1.386, 7.061]]}, "atoms_between_A": [["Ir", 3.843, 2.251, 4.487], ["Ir", 1.921, 0.53, 5.342], ["Ir", 1.921, 3.115, 6.194], ["Ir", 3.843, 1.404, 7.066], ["Ir", 3.843, 3.966, 7.923], ["Ir", 1.921, 2.264, 8.759], ["Ir", 3.843, 0.535, 9.629], ["Ir", 3.843, 3.057, 10.486], ["Ir", 1.921, 1.38, 11.347], ["S", 3.843, 0.316, 12.103], ["Ir", 3.844, 2.213, 13.305], ["Ir", 1.921, 3.826, 14.232], ["Ir", 1.921, 1.309, 15.018], ["Ir", 3.844, 3.028, 15.887], ["Ir", 3.844, 0.441, 16.75], ["Ir", 1.922, 2.161, 17.602], ["Ir", 3.844, 3.884, 18.468], ["Ir", 3.844, 1.295, 19.328], ["Ir", 1.922, 3.01, 20.176], ["Ir", 1.922, 0.438, 21.045], ["Ir", 3.844, 2.162, 21.909]], "upper_crystal": {"fills_the_heights_above_A": 22.333, "vectors_A": [[3.845, 0.0, 0.0], [1.9225, 4.2988, 0.0], [1.9225, 1.7195, 0.8598]], "atoms_A": [["Ir", 1.922, 3.015, 20.183]]}}, "run_times": ["r²SCAN relaxation between two leads, in our DFT code, 2 runs (37 atoms): 56 to 72 s each on 16 vCPUs (AMD EPYC).", "r²SCAN relaxation of a bicrystal and its third vector, in our DFT code (150 atoms): 210 s on 32 vCPUs (AMD EPYC).", "r²SCAN relaxation of a bicrystal and its third vector, in our DFT code (150 atoms): 14 s on one H100.", "r²SCAN relaxation between two leads, in our DFT code, 2 runs (74 to 185 atoms): 554 to 3,449 s each on 32 vCPUs (Intel Xeon).", "r²SCAN transmission in our DFT code, in which at least one calculation stopped for want of memory: 783 s on 32 vCPUs (AMD EPYC).", "r²SCAN transmission in our DFT code (275 atoms): 554 s on one H100.", "PBEsol transmission in our DFT code, 2 runs (110 to 275 atoms): 698 to 14,288 s each on 32 vCPUs (AMD EPYC, AMD EPYC 9755).", "LAK transmission in our DFT code, in which at least one calculation stopped for want of memory: 684 s on 32 vCPUs (Intel Xeon).", "LAK transmission in our DFT code (275 atoms): 578 s on one H100.", "PBEsol+SOC transmission in our DFT code, 2 runs (110 to 275 atoms): 401 to 2,594 s each on one H100.", "r²SCAN transmission in our DFT code, 2 runs (55 atoms): 413 to 1,262 s each on 16 vCPUs (AMD EPYC, Intel Xeon).", "PBEsol transmission in our DFT code, 2 runs (55 atoms): 449 to 478 s each on 16 vCPUs (AMD EPYC).", "LAK transmission in our DFT code, 2 runs (55 atoms): 448 to 822 s each on 16 vCPUs (AMD EPYC).", "PBEsol+SOC transmission in our DFT code, 2 runs (55 atoms): 3,460 to 4,629 s each on 32 vCPUs (Intel Xeon).", "r²SCAN relaxation of a bicrystal and its third vector, in our DFT code, 4 runs (30 to 60 atoms): 53 to 344 s each on 16 vCPUs (AMD EPYC, Intel Xeon).", "r²SCAN transmission in our DFT code (110 atoms): 1,016 s on 32 vCPUs (AMD EPYC).", "LAK transmission in our DFT code (110 atoms): 2,265 s on 32 vCPUs (AMD EPYC)."]}